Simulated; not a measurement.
{"material": "amorphous SiO₂/largely crystalline HfO₂ with an oxide layer of 50% Bi and 50% Sn, at 3.6×10¹⁴ cations/cm²", "family": "thinner and thicker dipole layers between amorphous silica and largely crystalline hafnia", "design": {"dopant": "Bi", "codopant": "Sn", "share": 50, "cations": 4}, "added_cations_1e14_per_cm2": {"Bi": 1.81, "Sn": 1.81}, "method": "Learned potentials made this structure. NEP89 quenched the two films, and PET-MAD relaxed them, and then, with every mass set to 25 u, melted the middle of the stack at 5000 K, held it at 3200 K for 4.5 ps, cooled it to 1400 K in 9 ps and then to 100 K, and relaxed it. r²SCAN at 500 eV (PAW, Γ point, dipole correction) then relaxed it for up to 12 steps, towards 0.12 eV/Å. Atoms tagged 0 stayed where the potentials put them, and those tagged 2 moved as one body. The undoped stacks' and crystalline oxides' values were calculated beforehand in the DFT code, with the same PAW files. A threshold shift is the vacuum step of a blank, which is the same stack with a layer of HfO₂, less this stack's. The blank's layer has as many cations as this one. What HSE06 adds to the blank is taken from a blank with eight. No cell was tested for whether bonds still join the silica to the hafnia.", "check_against_measurements": "At this dose the method failed its check. With La, Al and Y, mean shifts from the blank were 0.165 V off, where predicting no shift gives 0.166, though the three came out in the measured order. From the stack with no layer, which wasn't the check's zero, they were 0.05 V off. The measured values were interpolated or scaled from other doses, and the other elements and quantities are unchecked at this one. No measured shift was compared for Bi. No measured shift was compared for Sn.", "limits": "There is no silicon channel, gate metal or fixed charge, and the layer was put at the interface by hand. The potentials have no explicit long-range electrostatics. PET-MAD's energies favour large dipoles more than r²SCAN's do, so it probably exaggerates differences between layers. The slab's free faces can set its gap. The melt's height is fixed by an assumed volume for each oxide, which the added thickness mostly repeats.", "note": "This is one small glass. Its step scatters from glass to glass by 0.6 to 1.2 V, depending on the layer, so only the mean of many is a prediction. A state's shares are as the DFT code divides it among the atoms, and another division would give other shares.", "zero_of_the_shifts": "The blank only adds HfO₂ to HfO₂, which should shift nothing, yet its vacuum step lies 0.21 ± 0.05 V from that of the stack with no layer, for an unknown cause. So the zero of these shifts is unsure by about that much, and those from the blank were mostly more negative than the measured ones. This layer's mean shift is negative from the blank and positive from the stack with no layer, so the calculation doesn't show which way it moves a threshold.", "threshold_shift_of_all_cells_V": {"mean": -0.192, "standard_error": 0.061, "cells": 123, "mean_from_the_stack_with_no_layer": 0.01}, "r2SCAN": {"vacuum_step_hafnia_less_silica_eV": -1.044, "slab_gap_eV": 3.077, "highest_filled_state_shares": {"Si": 0.0, "O": 0.88, "Hf": 0.05, "Sn": 0.0, "Bi": 0.06}, "lowest_empty_state_shares": {"Si": 0.04, "O": 0.58, "Hf": 0.02, "Sn": 0.32, "Bi": 0.03}, "threshold_shift_V": -0.023, "largest_force_left_eV_per_angstrom": 0.082, "dopants": {"Bi": {"effective_coordination_number": 3.85, "oxygen_bond_angstrom": 2.182, "share_of_its_oxygens_on_Si": 0.25, "share_of_its_oxygens_on_Hf": 0.62}, "Sn": {"effective_coordination_number": 4.39, "oxygen_bond_angstrom": 1.989, "share_of_its_oxygens_on_Si": 0.62, "share_of_its_oxygens_on_Hf": 0.38}}, "Si_O_Si_bridges": 43, "oxygens_on_one_Si": 10, "O_O_bonds": 0}, "structure_from_the_learned_potentials": {"cell_angstrom": [10.5, 10.5, 28.0], "elements": "Si Si Si O O Si O Si O O O O O Si O Si O Si O O O Si O O Si O O O O O Si Si Si O Si Si O Si O O O O Si O Si O O O O O Si Si O O O Si Si O O O Si O O Si O O O O O O O O Hf O O O Hf O O O O O O O O O O O Hf Hf O O O O Hf O Hf Hf Hf Hf Hf O O O O Hf O Hf O Hf Hf O O O O Hf O O Hf O Hf Hf Hf O O Hf Hf O Hf Hf O O O O Hf O O O O O O O O O Sn O O O Bi O O Sn O Bi O", "tags": "10000010011110101010001000001111110011000001101000111111111011110110100012221221221222211111122111212121121212221121112221122111221221211122122111111111111", "positions_angstrom": [[4.489, 5.894, 11.93], [4.351, 6.326, 8.963], [2.448, 8.462, 8.114], [2.838, 4.144, 6.274], [7.627, 9.33, 5.416], [5.653, 1.527, 7.863], [5.127, 0.759, 9.196], [7.677, 0.293, 6.11], [6.146, 0.677, 6.544], [10.06, 7.357, 14.0], [6.084, 0.533, 14.195], [1.647, 8.111, 11.998], [5.369, 7.236, 12.264], [7.079, 5.138, 6.216], [3.428, 5.77, 13.142], [1.261, 4.443, 6.524], [0.589, 6.481, 10.285], [0.442, 7.311, 6.464], [4.231, 9.215, 10.829], [1.574, 8.473, 6.73], [0.241, 3.421, 5.722], [9.214, 2.897, 6.039], [9.228, 5.642, 12.208], [8.537, 1.519, 5.38], [8.112, 7.9, 6.046], [5.745, 7.101, 8.804], [7.882, 7.853, 7.667], [10.353, 6.924, 7.915], [9.535, 4.696, 9.614], [1.126, 9.946, 13.996], [9.547, 0.148, 11.092], [6.83, 0.57, 12.734], [8.584, 5.199, 10.812], [0.99, 2.132, 13.983], [7.291, 6.694, 8.656], [4.309, 4.074, 6.952], [5.298, 4.506, 11.845], [6.549, 3.562, 12.264], [3.362, 9.729, 8.462], [4.557, 2.524, 7.265], [8.149, 4.062, 5.655], [8.451, 0.153, 7.528], [8.473, 1.536, 8.397], [8.988, 1.025, 9.875], [3.877, 10.44, 9.81], [7.405, 5.312, 7.808], [1.437, 8.655, 9.365], [3.285, 7.091, 8.028], [7.002, 2.208, 8.466], [9.685, 7.836, 5.612], [5.05, 8.809, 12.149], [9.955, 5.786, 13.629], [7.852, 6.511, 10.157], [3.834, 6.21, 10.486], [1.003, 5.282, 13.573], [2.431, 4.513, 13.515], [4.498, 0.166, 14.415], [6.401, 9.693, 12.013], [4.3, 9.27, 13.558], [4.376, 4.826, 8.387], [0.754, 8.066, 10.684], [7.663, 3.932, 11.153], [2.492, 3.554, 12.2], [0.173, 5.637, 8.943], [0.984, 4.418, 8.143], [0.261, 0.934, 11.841], [3.499, 1.3, 13.759], [9.368, 2.627, 7.637], [6.351, 1.942, 12.039], [7.318, 6.586, 5.482], [1.026, 5.926, 5.886], [5.529, 4.662, 6.027], [0.808, 9.983, 18.394], [3.946, 6.534, 20.798], [6.433, 1.288, 22.557], [3.946, 10.034, 20.8], [6.655, 3.052, 18.493], [6.476, 6.534, 20.6], [1.228, 6.53, 20.621], [2.832, 3.869, 14.947], [6.432, 4.785, 22.554], [3.634, 1.28, 22.618], [3.648, 6.561, 17.428], [8.873, 8.282, 22.62], [1.188, 4.781, 22.577], [6.433, 8.29, 22.55], [9.203, 3.027, 20.806], [8.448, 3.375, 16.91], [7.325, 10.025, 18.55], [4.125, 10.331, 18.088], [9.241, 10.064, 17.718], [5.038, 4.442, 18.896], [8.794, 1.144, 15.248], [6.475, 10.041, 20.596], [2.485, 6.531, 22.201], [0.067, 8.111, 19.007], [1.766, 6.757, 18.345], [8.401, 6.34, 18.8], [10.32, 1.279, 21.1], [7.218, 4.472, 15.65], [7.726, 10.032, 22.185], [2.38, 8.826, 17.93], [1.23, 10.032, 20.62], [2.347, 4.7, 18.444], [0.912, 6.416, 16.602], [2.485, 3.03, 22.2], [6.91, 3.835, 13.792], [10.318, 4.779, 21.103], [7.363, 7.983, 18.341], [7.726, 6.532, 22.187], [2.485, 10.031, 22.201], [9.202, 10.03, 20.804], [0.902, 0.614, 16.537], [5.265, 1.264, 18.993], [6.478, 3.03, 20.598], [10.151, 4.902, 16.717], [3.248, 2.653, 17.153], [7.909, 1.478, 18.546], [7.726, 3.028, 22.186], [3.633, 8.281, 22.617], [5.064, 4.784, 21.081], [1.763, 2.752, 18.595], [4.141, 4.564, 17.162], [1.23, 3.025, 20.618], [3.948, 3.032, 20.802], [9.45, 1.564, 17.132], [2.293, 1.836, 15.602], [9.905, 9.088, 10.868], [5.063, 8.285, 21.079], [5.065, 1.284, 21.08], [8.509, 0.383, 12.493], [1.189, 8.283, 22.578], [8.872, 4.778, 22.618], [5.848, 3.293, 16.648], [10.319, 8.282, 21.103], [5.663, 5.674, 16.026], [0.078, 1.47, 18.979], [3.798, 0.191, 15.899], [1.189, 1.283, 22.578], [8.875, 1.278, 22.619], [0.599, 3.062, 16.87], [9.203, 6.531, 20.808], [3.632, 4.783, 22.616], [8.382, 5.952, 16.822], [10.12, 0.657, 13.981], [9.279, 4.846, 14.761], [6.029, 10.096, 17.111], [2.509, 0.845, 18.752], [5.502, 7.676, 17.007], [10.248, 5.244, 18.773], [2.878, 0.928, 10.608], [2.131, 1.642, 12.265], [7.614, 4.667, 19.096], [1.589, 7.916, 14.093], [4.887, 8.64, 18.945]]}, "structure_after_r2SCAN": {"cell_angstrom": [10.5, 10.5, 28.0], "elements": "Si Si Si O O Si O Si O O O O O Si O Si O Si O O O Si O O Si O O O O O Si Si Si O Si Si O Si O O O O Si O Si O O O O O Si Si O O O Si Si O O O Si O O Si O O O O O O O O Hf O O O Hf O O O O O O O O O O O Hf Hf O O O O Hf O Hf Hf Hf Hf Hf O O O O Hf O Hf O Hf Hf O O O O Hf O O Hf O Hf Hf Hf O O Hf Hf O Hf Hf O O O O Hf O O O O O O O O O Sn O O O Bi O O Sn O Bi O", "tags": "10000010011110101010001000001111110011000001101000111111111011110110100012221221221222211111122111212121121212221121112221122111221221211122122111111111111", "positions_angstrom": [[4.59, 5.942, 11.891], [4.351, 6.326, 8.963], [2.448, 8.462, 8.114], [2.838, 4.144, 6.274], [7.627, 9.33, 5.416], [5.653, 1.527, 7.863], [5.164, 0.732, 9.18], [7.677, 0.293, 6.11], [6.146, 0.677, 6.544], [10.172, 7.4, 13.957], [6.205, 0.565, 14.137], [1.732, 8.13, 11.962], [5.484, 7.275, 12.207], [7.079, 5.138, 6.216], [3.54, 5.826, 13.104], [1.261, 4.443, 6.524], [0.657, 6.49, 10.273], [0.442, 7.311, 6.464], [4.27, 9.228, 10.818], [1.574, 8.473, 6.73], [0.241, 3.421, 5.722], [9.214, 2.897, 6.039], [9.258, 5.724, 12.172], [8.537, 1.519, 5.38], [8.112, 7.9, 6.046], [5.745, 7.101, 8.804], [7.882, 7.853, 7.667], [10.353, 6.924, 7.915], [9.56, 4.73, 9.599], [1.234, 9.958, 13.949], [9.611, 0.17, 11.079], [6.929, 0.608, 12.672], [8.618, 5.233, 10.797], [1.117, 2.17, 13.897], [7.291, 6.694, 8.656], [4.309, 4.074, 6.952], [5.385, 4.55, 11.779], [6.62, 3.597, 12.229], [3.362, 9.729, 8.462], [4.557, 2.524, 7.265], [8.149, 4.062, 5.655], [8.451, 0.153, 7.528], [8.473, 1.536, 8.397], [9.015, 1.027, 9.861], [3.906, 10.435, 9.793], [7.405, 5.312, 7.808], [1.422, 8.674, 9.339], [3.285, 7.091, 8.028], [7.002, 2.208, 8.466], [9.685, 7.836, 5.612], [5.144, 8.847, 12.108], [10.061, 5.842, 13.549], [7.864, 6.529, 10.147], [3.855, 6.239, 10.486], [1.101, 5.342, 13.414], [2.52, 4.567, 13.377], [4.616, 0.226, 14.331], [6.477, 9.748, 11.931], [4.416, 9.299, 13.528], [4.376, 4.826, 8.387], [0.794, 8.082, 10.683], [7.746, 3.938, 11.128], [2.577, 3.609, 12.063], [0.205, 5.656, 8.944], [0.984, 4.418, 8.143], [0.346, 0.957, 11.787], [3.626, 1.341, 13.636], [9.368, 2.627, 7.637], [6.419, 1.982, 12.004], [7.318, 6.586, 5.482], [1.026, 5.926, 5.886], [5.529, 4.662, 6.027], [1.03, 10.114, 18.273], [4.196, 6.683, 20.685], [6.683, 1.437, 22.444], [4.196, 10.183, 20.687], [6.903, 3.171, 18.395], [6.726, 6.684, 20.487], [1.478, 6.679, 20.508], [2.925, 3.918, 14.795], [6.682, 4.934, 22.442], [3.884, 1.429, 22.505], [3.867, 6.707, 17.318], [9.123, 8.431, 22.508], [1.438, 4.93, 22.464], [6.683, 8.44, 22.437], [9.453, 3.176, 20.693], [8.632, 3.488, 16.847], [7.542, 10.134, 18.431], [4.354, 10.492, 17.987], [9.454, 10.182, 17.604], [5.288, 4.594, 18.805], [8.955, 1.292, 15.18], [6.725, 10.19, 20.483], [2.735, 6.68, 22.088], [0.294, 8.246, 18.891], [1.98, 6.892, 18.23], [8.593, 6.483, 18.707], [10.57, 1.428, 20.988], [7.414, 4.582, 15.57], [7.976, 10.181, 22.072], [2.603, 8.961, 17.815], [1.48, 10.181, 20.507], [2.574, 4.847, 18.351], [1.14, 6.522, 16.474], [2.735, 3.179, 22.087], [6.998, 3.918, 13.74], [10.568, 4.928, 20.99], [7.544, 8.095, 18.147], [7.976, 6.681, 22.074], [2.735, 10.18, 22.088], [9.452, 10.179, 20.691], [1.068, 0.732, 16.411], [5.474, 1.434, 18.887], [6.728, 3.179, 20.485], [10.354, 5.024, 16.636], [3.457, 2.806, 17.034], [8.137, 1.587, 18.494], [7.976, 3.177, 22.074], [3.883, 8.43, 22.504], [5.314, 4.933, 20.968], [1.986, 2.896, 18.493], [4.378, 4.704, 17.105], [1.48, 3.174, 20.506], [4.198, 3.182, 20.689], [9.643, 1.694, 17.06], [2.469, 1.962, 15.514], [9.952, 9.098, 10.885], [5.313, 8.434, 20.966], [5.315, 1.433, 20.968], [8.592, 0.412, 12.469], [1.439, 8.432, 22.465], [9.122, 4.927, 22.506], [6.05, 3.421, 16.566], [10.569, 8.431, 20.99], [5.891, 5.819, 15.966], [0.306, 1.605, 18.871], [3.951, 0.308, 15.817], [1.439, 1.432, 22.465], [9.125, 1.427, 22.506], [0.801, 3.182, 16.786], [9.453, 6.68, 20.696], [3.882, 4.932, 22.503], [8.605, 6.063, 16.737], [10.268, 0.685, 13.969], [9.441, 4.882, 14.689], [6.255, 10.287, 17.002], [2.718, 0.989, 18.618], [5.673, 7.848, 16.84], [10.478, 5.404, 18.662], [2.919, 0.955, 10.549], [2.21, 1.703, 12.191], [7.869, 4.791, 19.009], [1.704, 7.937, 14.059], [5.133, 8.798, 18.818]]}, "run_times": ["melt and quench of 2 cells with the learned potential PET-MAD, 64 runs (155 atoms): 1,879 to 5,284 s each on 4 vCPUs (AMD EPYC, Intel Xeon).", "r²SCAN relaxation, 128 runs (155 atoms): 81 to 1,087 s each on 16 vCPUs (AMD EPYC, Intel Xeon).", "HSE06 single point, 4 runs (155 atoms): 502 to 830 s each on 16 vCPUs (AMD EPYC, Intel Xeon)."]}